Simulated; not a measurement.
{"formula": "Hf2ON2", "space_group": "P1", "property": "Bader charges", "method": {"name": "r²SCAN, with Bader's analysis of the density", "program": "our DFT code", "known_error": "In our tests on over 100 crystals, our DFT code's and VASP's mean charges of an element differed by 0.01 e in the median, and by about 0.3 e at most, in perchlorates, where our DFT code's match a calculation with all the electrons."}, "notes": ["Sites are numbered by element in the order of the structure's list, and are given only where an element's atoms differ by 0.05 e or more.", "A Bader charge is not an oxidation state: in a salt it's usually smaller, and in an alloy it also counts how the atoms share the space.", "Our own script averages the atoms' charges, and gives any maximum of the density on a bond between two like atoms of a non-metal or metalloid to those atoms.", "The values leave out spin–orbit coupling.", "The remaining notes are on the crystal's structure and ground state.", "The gap in r²SCAN is typically 20 to 30% too narrow, by our tests."], "structure": {"cell": {"a": 8.69, "b": 8.697, "c": 8.712, "alpha": 109.47, "beta": 109.54, "gamma": 109.3}, "sites": [["Hf", "1a", 0, 0, 0], ["Hf", "1a", 0.0053, 0.5154, 0.4898], ["Hf", "1a", 0.0399, 0.7629, 0.2881], ["Hf", "1a", 0.2229, 0.968, 0.7476], ["Hf", "1a", 0.2573, 0.2168, 0.4667], ["Hf", "1a", 0.2637, 0.7302, 0.9616], ["Hf", "1a", 0.2888, 0.5428, 0.2419], ["Hf", "1a", 0.4771, 0.2588, 0.2201], ["Hf", "1a", 0.5122, 0.5205, 0.0138], ["Hf", "1a", 0.5198, 0.0278, 0.51], ["Hf", "1a", 0.5481, 0.7709, 0.7932], ["Hf", "1a", 0.7218, 0.4798, 0.7546], ["Hf", "1a", 0.7545, 0.7901, 0.5286], ["Hf", "1a", 0.7645, 0.3011, 0.0397], ["Hf", "1a", 0.7881, 0.0433, 0.2468], ["Hf", "1a", 0.9693, 0.2594, 0.718], ["O", "1a", 0.0232, 0.0614, 0.778], ["O", "1a", 0.0604, 0.2917, 0.5203], ["O", "1a", 0.2311, 0.2858, 0.238], ["O", "1a", 0.273, 0.7848, 0.2308], ["O", "1a", 0.4578, 0.4745, 0.7278], ["O", "1a", 0.472, 0.2397, 0.9532], ["O", "1a", 0.4908, 0.7723, 0.5317], ["O", "1a", 0.9712, 0.519, 0.7354], ["N", "1a", 0.0011, 0.9732, 0.2316], ["N", "1a", 0.0453, 0.5012, 0.2637], ["N", "1a", 0.2315, 0.4648, 0.9662], ["N", "1a", 0.2481, 0.9789, 0.0152], ["N", "1a", 0.2789, 0.7462, 0.7251], ["N", "1a", 0.2858, 0.0264, 0.5519], ["N", "1a", 0.5143, 0.252, 0.4678], ["N", "1a", 0.5418, 0.7829, 0.0446], ["N", "1a", 0.5498, 0.5427, 0.2739], ["N", "1a", 0.7357, 0.2738, 0.2744], ["N", "1a", 0.7386, 0.9996, 0.4579], ["N", "1a", 0.7506, 0.2414, 0.7737], ["N", "1a", 0.7674, 0.0448, 0.9832], ["N", "1a", 0.7775, 0.5592, 0.0344], ["N", "1a", 0.7797, 0.7372, 0.7596], ["N", "1a", 0.9633, 0.7416, 0.492]], "relaxed_in": "r²SCAN", "starting_structure": "a calculated one from the Materials Project"}, "values": {"mean_charges_e": {"Hf": 2.51, "O": -1.42, "N": -1.8}, "charges_of_unlike_sites_e": {"Hf1": 2.52, "Hf2": 2.51, "Hf3": 2.49, "Hf4": 2.51, "Hf5": 2.53, "Hf6": 2.51, "Hf7": 2.55, "Hf8": 2.5, "Hf9": 2.52, "Hf10": 2.51, "Hf11": 2.5, "Hf12": 2.51, "Hf13": 2.5, "Hf14": 2.5, "Hf15": 2.48, "Hf16": 2.55}, "mean_basin_volumes_Å3": {"Hf": 10.7, "O": 13.1, "N": 14.5}}, "ground_state": {"method": "r²SCAN", "program": "our DFT code", "energy_above_hull_meV_per_atom": 0, "magnetic_order": "none"}, "run_times": {"this_property": ["Our DFT code, r²SCAN single point with Bader charges (40 atoms, 96 k-points): 1.9 min on 16 vCPUs (AMD EPYC)."]}}